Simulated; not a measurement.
{"formula": "PuRuB4", "space_group": "Pbam", "property": "orbital make-up of the electronic states", "method": {"name": "r²SCAN, with Löwdin's projections of the states", "program": "our DFT code", "known_error": "In our tests on 61 crystals, our DFT code and VASP agreed within 0.05 eV on a centre and 1 point on a share nine times in ten, but another choice of orbitals often changes a share by 10 to 60% of itself, and typically moves a centre by 0.1 eV, or by 0.3 for an early metal's d and 0.7 for a metal's p."}, "notes": ["Our DFT code projects the states on free atoms' orbitals, made orthogonal by Löwdin's method, and our own script averages over energy, so counts and shares are approximate.", "A shell's centre is the mean energy of the middle 80% of its filled states, over all its element's atoms, and its marks are the means around their 10% and 90% points. Its count includes its share of the bonds, so a formally empty shell has one too.", "Energies are from the Fermi level, and states are counted down to −12 eV, or −17 for Pu 6d and B 2p. A shell may have gaps between its marks, so its centre is a mean and needn't be a level. Weight in a distant band can pull a mark far out, and the centre too.", "In reality the 5f states of Pu are much changed by spin–orbit coupling and by correlation, which are left out, so their figures are only a rough guide.", "Densities of states are of both spins, and are converged to about 5%, except beside narrow peaks and in dips. Those at the Fermi level are averaged over about 0.1 eV, so beside a steep edge they take in its tail.", "The rest of the states lies in shells that aren't named, such as most elements' outer s, or in no orbital, as between the atoms. Most metals' empty p shells aren't projected on, so their neighbours' counts and shares take in part of that weight.", "The d shell of Pu is wide enough to take in part of the neighbours' states, so its weight in the filled states and at the Fermi level can be too high.", "The remaining notes are on the crystal's structure and ground state.", "A partly filled 5f shell has several states in r²SCAN, and a calculation can end in one that is up to 0.1 eV per atom above the lowest, with another gap and another ranking of the magnetic orders. In our tests, r²SCAN's volumes for metals with moments on plutonium ran from 6% too small to 10% too large.", "The ground state's moments on plutonium are the spins alone, without the orbital moments that spin–orbit coupling brings. The real moments on plutonium, and their order, may be quite different, and in many such metals they vanish.", "DFT can miss strong correlation in the 5f bands of plutonium, so the real states at the Fermi level may be quite different.", "r²SCAN can give a metal moments that are too large, or that the real one lacks, and can choose the wrong order."], "structure": {"cell": {"a": 5.989, "b": 11.602, "c": 3.542}, "sites": [["Pu", "4g", 0.1273, 0.1498, 0], ["Ru", "4g", 0.1358, 0.4078, 0], ["B", "4h", 0.0257, 0.6913, 0.5], ["B", "4h", 0.113, 0.5466, 0.5], ["B", "4h", 0.1367, 0.9687, 0.5], ["B", "4h", 0.2129, 0.8144, 0.5]], "relaxed_in": "r²SCAN", "starting_structure": "a calculated one from the Materials Project"}, "values": {"filled_shells": {"Pu 6d": {"electrons_per_atom": 2.4, "centre_eV": -4.71, "lower_mark_eV": -10.5, "upper_mark_eV": -1.1}, "Pu 5f": {"electrons_per_atom": 5.2, "centre_eV": -1.12, "lower_mark_eV": -2.8, "upper_mark_eV": -0.3}, "Ru 4d": {"electrons_per_atom": 6.9, "centre_eV": -3.34, "lower_mark_eV": -6.9, "upper_mark_eV": -1.0}, "B 2p": {"electrons_per_atom": 2.3, "centre_eV": -4.58, "lower_mark_eV": -9.3, "upper_mark_eV": -1.7}}, "states_at_the_fermi_level_per_eV_per_atom": 0.35, "mean_states_per_eV_per_atom_in_ranges_from_the_fermi_level": {"−1.5 to 0 eV": 0.72, "−0.3 to 0 eV": 0.51, "0 to 0.3 eV": 0.34, "0 to 1.5 eV": 0.46}, "shares_at_the_fermi_level_percent": {"Pu 5f": 63, "Ru 4d": 15, "B 2p": 13, "Pu 6d": 8, "the rest": 2}, "states_at_the_fermi_level_per_eV_per_atom_of_its_element": {"Pu 6d": 0.16, "Pu 5f": 1.32, "Ru 4d": 0.32, "B 2p": 0.067}}, "ground_state": {"method": "r²SCAN", "program": "our DFT code", "energy_above_hull_meV_per_atom": 5, "magnetic_order": "antiferromagnetic"}, "notes_on_the_results": {"notes": ["Within 1.5 eV of the Fermi level the density of states, per eV and atom and averaged over about 0.1 eV, is highest (1.26) at −1.05 eV. It stays above half of that from −1.58 to −0.78 eV, which reaches beyond those 1.5 eV. Within 1.5 eV of the Fermi level it is lowest (0.26) at +0.50 eV.", "The remaining notes are on the crystal's structure and ground state.", "The crystal lies 5 meV per atom above another structure of this formula, one from the Materials Project in space group Cmmm."]}, "run_times": {"this_property": ["Our DFT code, r²SCAN single point with density of states (48 atoms, 90 k-points, 660-point k-mesh for the density of states, spin-polarised): 4.0 min on 16 vCPUs (AMD EPYC)."]}}